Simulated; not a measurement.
{"formula": "PbSn3Te4", "space_group": "Pm-3m", "property": "electronic permittivity and Born charges", "method": {"name": "HSE06 perturbation theory, with the ions held, on the structure from r²SCAN+rVV10", "program": "dft", "known_error": "In our tests of HSE06 on 19 crystals without moments, the electronic permittivity was typically 2% from the measured one, and at worst 35% too low."}, "notes": ["The remaining notes are on the crystal's structure and ground state.", "Without spin–orbit coupling, the gap in r²SCAN+rVV10 of a compound of Pb, Bi or Po can be far wider than the real one, as it is in PbTe and Bi₂Te₃."], "caution": "Some of these results are doubtful; see the notes after them.", "structure": {"cell": {"a": 6.375}, "sites": [["Pb", "1a", 0, 0, 0], ["Sn", "3c", 0, 0.5, 0.5], ["Te", "1b", 0.5, 0.5, 0.5], ["Te", "3d", 0.5, 0, 0]], "relaxed_in": "r²SCAN+rVV10", "starting_structure": "an ordered model of a disordered alloy, made by putting other elements into a structure from the Materials Project or the Crystallography Open Database and relaxing it with the learned potential PET-OMat"}, "values": {"electronic_permittivity": null, "refractive_index": null, "principal_refractive_indices": null, "birefringence": null, "reflectance_below_the_gap": null, "electronic_polarisability_Å3_per_formula_unit": null, "electronic_permittivity_tensor": null, "born_charges_e": null}, "ground_state": {"method": "r²SCAN+rVV10", "program": "dft", "energy_above_hull_meV_per_atom": 5, "magnetic_order": "none"}, "notes_on_the_results": {"notes": ["The numbers that follow are only as calculated, and are too unsure to count as results. In HSE06 the least direct gap is under 0.3 eV, which is too small for us to rely on the response to a field.", "Electronic permittivity ε∞, with the ions held: 38.33. Well below the gap and above the vibrations, the mean gives a refractive index of 6.191.", "Born charges in e, as means over directions: Pb +6.08, Sn +7.22, Te1 −7.28, Te2 −6.82 (principal values −7.23, −7.23 and −6.02).", "Where the gap without exact exchange is narrow or closed, as it is here, HSE06's electronic permittivity can be far off.", "Spin–orbit coupling closes the gap in r²SCAN+rVV10, so these values, which leave it out, may be far off.", "The structure's stability wasn't tested in HSE06. In r²SCAN+rVV10 a vibration at Γ is imaginary, at 56i cm⁻¹."]}, "run_times": {"this_property": ["HSE06 single point (8 atoms, 32 k-points): 12 s on 16 vCPUs (AMD EPYC).", "HSE06 DFPT permittivity and Born charges with their ground state (8 atoms, 32 k-points, 1,960-point non-uniform k-mesh for the field's response in a reduced basis, 3×3×3 k-mesh for the exact exchange in that response): 25 min on 32 vCPUs (AMD EPYC).", "Together these used 13 vCPU-hours."]}}